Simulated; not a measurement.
{"formula": "Li2CuCl3", "space_group": "Imm2", "property": "spin–orbit splittings at the band edges", "method": {"name": "r²SCAN with spin–orbit coupling", "program": "dft", "known_error": "In our tests on 11 semiconductors with no atom heavier than tellurium, r²SCAN's split-off energies were typically 5% under the measured ones (in Carrier and Wei, arXiv:cond-mat/0403409), while its gaps are usually too narrow, and its spin splittings have had only one test against measurement (Sakano et al., arXiv:1205.3005)."}, "notes": ["The bands, and so the gap, were made self-consistent with spin–orbit coupling, with no atom moved.", "Coordinates of k are in the reciprocal axes of the conventional cell.", "The remaining notes are on the crystal's structure and ground state.", "r²SCAN binds monovalent Cu in halides too weakly against divalent Cu and the metal, by 0.3 to 0.5 eV for each Cu atom in our tests against measurement. So it makes the real CuCl, CuBr and CuI unstable, and halides with less Cu too stable.", "r²SCAN puts Cu's and Ag's filled d levels too high, so such a compound's gap is typically 1 to 2 eV too narrow, and can close."], "caution": "The crystal's structure or ground state is in some doubt; see the notes after the results.", "values": {"r²SCAN_gap_without_the_coupling_eV": 2.72, "r²SCAN_gap_with_the_coupling_eV": 2.69, "valence_top_at": "near k = (0.03, 0, 0)", "conduction_bottom_at": "Γ", "valence_spin_splitting_meV": 30, "valence_spin_splitting_coefficient_α_eV_Å": 0.34, "conduction_spin_splitting_meV": 0, "conduction_spin_splitting_coefficient_α_eV_Å": "under 0.05"}, "structure": {"cell": {"a": 3.851, "b": 11.508, "c": 5.399}, "sites": [["Li", "4d", 0, 0.3345, 0], ["Cu", "2a", 0, 0, -0.0019], ["Cl", "2b", 0, 0.5, 0.741], ["Cl", "4d", 0, 0.1656, 0.7507]], "relaxed_in": "r²SCAN", "starting_structure": "a calculated one from the Alexandria database"}, "ground_state": {"method": "r²SCAN", "program": "dft", "energy_above_hull_meV_per_atom": 22, "magnetic_order": "none"}, "notes_on_the_results": {"notes": ["Without the coupling, the valence edge at the zone-boundary point k = (0, 1, 0) has three levels within 297 meV. With it, the second pair of levels there lies 259 meV lower than the first, and the third 312 meV lower. The closest fit to one threefold level has a split-off energy of 55 meV. That doesn't count as a value, since unrelated levels can fit an energy so far under their spread by chance.", "Without the coupling, the conduction edge isn't a threefold level that lies clear of the other bands, so it gets no split-off energy.", "Spins at the valence edge: the band's two branches lie 30 meV apart. The edge lies 0.045 Å⁻¹ from Γ, where time reversal makes them meet, and 9.2 meV higher than the band there. Near Γ they part by 2αk, with a linear coefficient α of 0.34 eV Å along [1 0 0] and next to nothing across it. The spins keep mostly to one axis, along [0 1 0]. Their component along it makes up 100% of their squared length, with each direction of k weighted by its splitting squared. Rashba's pattern makes up 48% of the spins' squared length, with the same weights.", "Spins at the conduction edge: the band's two branches lie within 1 meV of each other. Near Γ they have no splitting that is linear in k, or one with a coefficient under 0.05 eV Å.", "The remaining notes are on the crystal's structure and ground state.", "Learned potentials relaxed some other structures of this formula and put them higher, and DFT didn't calculate them, so one may still be lower."]}, "run_times": {"this_property": ["r²SCAN+SOC single point with band energies (6 atoms, 72 k-points, with a search for the band edges over many further k-points): 13 s on 16 vCPUs (Intel Xeon)."]}}